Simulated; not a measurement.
{"formula": "La2Mg6Zn3", "space_group": "P-62m", "property": "plasma frequency and Fermi velocity", "method": {"name": "r²SCAN", "program": "The DFT code and BoltzTraP2 26.3.1", "known_error": "In our tests on 28 metals, its plasma frequencies missed the measured ones by 13% in the median and were mostly too high, most of all in the magnets Fe and FeSn, at 1.7 and 2.6 times the measured."}, "notes": ["BoltzTraP2 interpolated the bands from 432 irreducible k-points. The sums over the Fermi surface are at 300 K, without spin–orbit coupling. The plasma frequency is Drude's, unscreened. All electrons are taken to have one mean free path λ, which isn't calculated. Correlations that make electrons heavier are left out."], "structure": {"cell": {"a": 8.601, "c": 4.176}, "sites": [["La", "2c", "1/3", "2/3", 0], ["Mg", "3f", 0.2029, 0, 0], ["Mg", "3g", 0.702, 0, 0.5], ["Zn", "3g", 0.3911, 0, 0.5]], "relaxed_in": "r²SCAN", "starting_structure": "a calculated one from the Alexandria database"}, "values": {"plasma_frequency_eV": 3.53, "rms_fermi_velocity_1e5_m_per_s": 4.59, "resistivity_times_mean_free_path_1e-16_ohm_m2": 19.0, "lowest_plasma_frequency_eV": 2.81, "highest_plasma_frequency_eV": 4.64, "resistivity_times_mean_free_path_along_best_axis_1e-16_ohm_m2": 11.7, "resistivity_times_mean_free_path_along_worst_axis_1e-16_ohm_m2": 27.6}, "ground_state": {"method": "r²SCAN", "program": "dft", "energy_above_hull_meV_per_atom": 91, "magnetic_order": "none"}, "notes_on_the_results": {"notes": ["The plasma frequency is 2.81 eV in the ab plane and 4.64 along c, with a root mean square of 3.53. On their own k-mesh, these sums have 0.55 states per eV and atom at the Fermi level.", "The resistivity times λ is 27.6 × 10⁻¹⁶ Ω m² in the ab plane and 11.7 along c, with a harmonic mean of 19.0."]}, "run_times": {"this_property": ["r²SCAN single point with band energies (11 atoms, 250 k-points, bands at 42 k-points): 21 s on 4 vCPUs (AMD EPYC).", "r²SCAN single point with band energies, 6 runs (11 atoms, 250 k-points): from 12 s (bands at 90 k-points) to 31 s (bands at 320 k-points) on 16 vCPUs (AMD EPYC), summing to 2.3 min.", "BoltzTraP2, band interpolation and Boltzmann transport, 4 runs (11 atoms, 8 bands): from 3 s (42 irreducible k-points) to 7 s (432 irreducible k-points) on 4 vCPUs (AMD EPYC), summing to 17 s.", "Together these used 40 vCPU-minutes."]}}